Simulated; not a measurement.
{"film": "Mo", "face": "Mo(321)", "precursor": "MoOCl4", "co_reactants": ["O2", "H2"], "about": "A calculated cycle of thermal atomic layer deposition (ALD), in growth on one face of the film itself, so it says nothing of nucleation on another material. Its values are calculated, and use a measurement only where they say so. The precursor and the process may never have been tried, and volatility wasn't calculated. * marks an adsorbed species, (g) a gas and (s) a solid. Formulas show which atoms are joined, and no multiple bonds.", "caveat": "In rev-vdW-DF2's tests of this slab with Cl, CO and an adatom, a finer k-mesh than the energies' moved an energy of adsorption by up to 0.02 eV (0.9%), a wider cell (where the site was the same) by 0.010 eV (0.5%), and more held layers by 0.007 eV (0.4%), where the percentages are of those energies' mean size.", "series": ["Thermal ALD on Mo(321) with O2 and then H2, in which the metal's precursor changes", "Thermal ALD on Mo(321) from MoOCl4, in which the co-reactant changes", "Thermal ALD from MoOCl4 and O2 and then H2, in which the film or its face changes"], "conditions": "MoOCl4 at 10 Pa for 2 s, then O2 at 100 Pa for 10 s, then H2 at 100 Pa for 10 s, each followed by 5 s in vacuum.", "method": {"slab": "The slab was cut from the crystal at rev-vdW-DF2's lattice (a = 3.149 Å), and is 8.2 Å thick, with its lowest 45% of atoms held. It has narrow (110) terraces, between close-packed steps.", "dft": "Plane-wave PAW DFT in our DFT code. Each adsorbed fragment and each step was calculated alone on a slab about 11 to 14 Å wide. Learned potentials proposed poses and paths, and rev-vdW-DF2 gave the structures and the adsorbates' harmonic vibrations. r²SCAN+rVV10, optB88-vdW and RPBE are single points on those. optB88-vdW is close kin to rev-vdW-DF2, so their agreement shows little. RPBE has no dispersion, and can leave a molecule unbound on those structures, which acts as a false barrier to its landing, so its kinetics means little for bulky precursors.", "network": "The steps were listed by rule: the loss of each ligand, the scissions of small fragments, chosen transfers of H and of ligands, and the ways to volatile products. A step outside that list may be faster. A metal complex or silane that any of our cycles doses is taken only in the pose in which it lands, even where a step makes it on the face. Some have a form that is lower by 0.2 to about 2 eV, so such a step can be far too slow.", "rates": "Harmonic transition-state theory, on the adsorbates' own modes less a saddle's lowest, with those under 50 cm⁻¹ raised to that, and ideal gases with their full entropy. There's no tunnelling, and equivalent paths count once. Diffusion and a molecule's landing in its adsorbed state are assumed to have no barrier. An atom joins or leaves a solid, with no barrier, as a bare adatom. On a flat face a lone one usually lies well above the solid, so the last ligand may leave more easily at a real step or island. A metal atom can also do so with one of the face's O, as at a kink, and in a further run with one halogen. Either can give etching, which may or may not be real. Where DFT's layers of a compound film's own elements, or of Al or Zn, gather into islands, atoms also pass straight between those and the solids, which can speed etching as well as growth, though a step's values are a lone adatom's. Other atoms first have to leave theirs.", "simulation": "Our own mean-field rate equations, with 15 sites a nm² and nothing fitted to measurements, ran from the clean face for up to 100 cycles. Residues can go on building up for thousands, so even a growth that isn't marked as still changing may later fall, or stop. By-products never return, one with a metal, Si or B but no C or H leaves no faster than its vapour pressure in that functional allows (where it isn't also a reactant, and the calculated solids and 100 Pa of O2 can make it up; RPBE's is often many powers of ten above the others', and can give false etching), and the face keeps its structure. In a cycle, residues stay on top and block the face, and a solid that their chemical potentials favour is only noted. The precursor was also run by itself, on the steps that all its cycles on this face share, and once more with its metal's carbides, nitrides, oxides and phosphides free to grow and one atomic layer of the film within reach. Any carbon of its own can also become graphite, with no barrier, in a third such run, and in no other. In those three its own O, and its N except on a nitride, are crowded as its other fragments are. No other solid has a surface of its own, so the model can miss the growth of an oxide that ends a real window. The cycles ended sooner only where they repeated exactly, or were very slow to integrate. Any others are marked as still changing if their deposit varied by over 5% plus 0.005 atoms a nm² in the last 30, unless they swing. A swing's mean can depend on the time steps. Bare foreign adatoms that are under 1e-20 a site name no solid, unless the face also holds islands of them, or bare carbon chains.", "crowding": "A fragment's binding weakens as in DFT's layers of it, or of one with the same two or more atoms other than H, and steeply beyond the densest, which a small cell can make too sharp for a large ligand. Any other, and NH3, is raised by the layer's spreading pressure times its van der Waals footprint, and if it's volatile by at most its binding. Any attraction in DFT's layers is left out, unless single atoms gather into islands. A gas with a calculated vapour pressure counts as volatile above 1e-4 Pa, a sharp switch that can itself start or stop the growth. Only this cycle's own layers lend their curves, so another cycle on this face may crowd the same fragment differently. A molecule that may lie on top of the layer takes almost no room, so one that evaporates slowly can pile up past a layer. A metal complex's saddle is raised as its reactants are, and any other by the mean of its two sides. There are no hydrogen bonds between unlike species, so NH3 and H2O are hindered too much. In 5678 of our rev-vdW-DF2 calculations of a fragment or a saddle in a layer of another, made after this rule was chosen, the mean rise was 0.52 eV, and 0.80 eV by this rule, whose mean error was 0.50 eV (77% of the rises' mean size). 40% of those layers were of O, CO, Cl or F, and 75% on pure metals. A full layer can jam, since a step's products need their whole size in it, which can give a false lack of growth. Growth can be very sensitive to those sizes: making one residue 7% smaller cut one cycle's a hundredfold, and giving fragments that differ only in H their own sizes, in place of one, moved some onsets by over 200 K, in several functionals alike. The model also assumes that H crowds only H, that bare metal atoms crowd only each other, that a co-reactant's own O, N, halogen, Si, B, Al or Zn species crowd only each other (but for O beside a halide or oxide precursor), and that all the rest crowd each other. In DFT's layers those groups do crowd each other. The assumption stands in for a real layer's defects and for reactions on top of it, so the groups' amounts can add up to more than a real face holds. One further run has a single group."}, "checks_against_measurements": ["This model missed our pass mark against published processes (70% of each outcome right, and temperatures within 50 K, better than guessing their median and 75% in order). So did an earlier version, whose cases guided its changes. It ran at its own doses, on flat faces, and is fitted to no case, but wasn't built blind to any. Growth counted, self-limited or not, at any temperature that the paper tried, unless one foreign solid stayed favoured. The figures are rev-vdW-DF2's. Its new cases are too few for a pass. Of 6 processes that grew the metal, it grew it in 3, but all of those are just old cases with one more dose. In 6 that grew an oxide or a nitride, it grew no metal, but nothing else either. For 7 precursors, its temperatures of decomposition were a mean 219 K from the published ones (42% of the absolute temperature; +162 K with its sign), or 120 K (23%; +40 K) if their carbon can become graphite, against 85 K for guessing their median. Many of the published ones are only upper bounds, and one is disputed. On the old cases, which are no test of the changes, it grew the metal in 19 of the 24 that did (RPBE in 4, and rev-vdW-DF2 in 2 if every adsorbate crowds every other), and wrongly in 3 of the 11 that didn't. It was off by 78 K (16%; +58 K) in 18 lowest reported temperatures of growth, against 47 K for guessing, and by 267 K (50%; +255 K) in 8 of decomposition, or 126 K (24%; +37 K) with graphite, against 86 K. Temperatures outside 50 to 650 °C count as those ends, and without graphite 9 of the 15 precursors didn't decompose below 650 °C. Most of the processes that grew the metal burn the ligands of Ru, Rh or Ir, and none confirms the model's growth from a chloride, or of a silicide or an aluminide.", "Against the tabulated enthalpies of 26 whole reactions of 12 precursors (halides, carbonyls and RuO₄), for each molecule of precursor, the mean absolute error was 1.57 eV (47% of the mean size) in rev-vdW-DF2, 1.59 (47%) in r²SCAN+rVV10, 1.94 (57%) in optB88-vdW and 1.76 (52%) in RPBE. Every one was too far uphill in every method, so the methods' spread doesn't show this error. VASP repeated three of them in all but RPBE, and was a further 0.05 to 0.36 eV uphill (2% to 13% of the error). In rev-vdW-DF2, 93 differences between them of over 0.3 eV (5.1 on average) were 15% off, and 95% had the right sign. So rev-vdW-DF2 missed our pass mark (0.5 eV and 15%). For 3 that burn two precursors' ligands, the mean absolute error was 5.53 eV (8.9% of the mean size) in rev-vdW-DF2, 4.46 (7.1%) in r²SCAN+rVV10, 5.67 (9.1%) in optB88-vdW and 4.88 (7.8%) in RPBE. So rev-vdW-DF2 missed our pass mark (the same).", "Against 15 barriers of small molecules on Ru, Rh, Ir and NiAl, derived from measurements (three are those of functionals that match molecular beams, one of them RPBE), the mean absolute error was 0.41 eV (46% of the mean size) in rev-vdW-DF2, 0.50 (55%) in r²SCAN+rVV10, 0.35 (39%) in optB88-vdW and 0.16 (18%) in RPBE. On average rev-vdW-DF2 put the 7 from the gas 0.56 eV (77%) too low, the 5 splittings on the surface 0.29 eV (31%) too low and the 3 recombinations 0.28 eV (22%) too high. In rev-vdW-DF2, 29 differences between them of over 0.2 eV (0.87 on average) were 58% off, and 86% had the right sign. So rev-vdW-DF2 missed our pass mark (0.2 eV and 25%, with differences under 50% off and 85% right in sign). RPBE met it. Trends between faces are barely tested. No measured case had a halogen, a precursor or a large ligand, or was on Mo or a silicide.", "Against 9 binding energies of H, O and small molecules on Ru, Rh and Ir, derived from measurements, the mean absolute error was 0.33 eV (29% of the mean size) in rev-vdW-DF2, 0.49 (43%) in r²SCAN+rVV10, 0.33 (29%) in optB88-vdW and 0.29 (25%) in RPBE. In rev-vdW-DF2, all of them were too strong. RPBE's error is mostly that of NH₃ and two alkanes, which it binds too weakly or not at all. In rev-vdW-DF2, 7 differences between them of over 0.2 eV (0.61 on average) were 25% off, and 100% had the right sign. So rev-vdW-DF2 missed our pass mark (0.2 eV and 25%, with differences under 50% off and 85% right in sign). Trends between faces are barely tested. No measured case had a halogen, a precursor or a large ligand, or was on Mo or a compound."], "this_network": {"fragments": 25, "steps": {"with a saddle": 23, "with no saddle on their lowest proposed path": 8, "with an estimated top": 5, "dropped, since a fragment of theirs falls apart by itself": 2, "left out for want of a value": 1}, "layers": 4, "left_out": ["H2* + Cl* → HCl* + H*"]}, "how_steps_are_given": "Each functional's list is the reaction energy and the barrier (electronic, in eV), and log10 of the rate constant per second at 200, 300 and 400 °C. All are for the bare face, and count from reactants that lie apart, so crowding changes them. A rate is the constant times each reactant's coverage, and a landing's is for one site at its dose's pressure. The bonds and the prefactor are rev-vdW-DF2's, and the prefactor goes with the electronic barrier at 300 °C. The lists of fastest steps rank only scissions, chosen transfers and desorption, and not additions or most other reverse steps, which may be faster.", "cycle": {"simulation": "rev-vdW-DF2's at 400 °C", "outcome": "no growth of Mo, with solid MoO2 favoured", "route": "A closed route for one unit of film, which doesn't run at any useful rate. It's pieced together from the commonest steps in any of that simulation's cycles, with a preference for taking up a co-reactant and for ordinary by-products. On balance this route takes up no O2.", "net": {"reaction": "MoOCl4(g) + 2 H2(g) → Mo(s) + 1/2 O2(g) + 4 HCl(g)", "electronic energy, and free energy at 200, 300 and 400 °C with each gas at 1 bar, in eV": {"rev-vdW-DF2": [3.22, 2.14, 1.91, 1.69], "r²SCAN+rVV10": [3.17, 2.09, 1.86, 1.64], "optB88-vdW": [3.54, 2.46, 2.23, 2.01], "RPBE": [3.04, 1.96, 1.73, 1.52]}, "agreement": "The functionals agree on the sign at 300 °C, where they differ by up to 0.50 eV, or 26% of its mean size.", "by_other_methods": {"about": "Enthalpy at 298 K, partly from measurement. The gases and the solid's free atoms are in each method, in Gaussians, with rev-vdW-DF2's vibrations. The atoms condense by their elements' measured enthalpies of sublimation (CRC Handbook, 2000), and a compound forms from its elements in rev-vdW-DF2. It has no spin–orbit coupling, whose lowering of a heavy atom would put deposition further downhill. No rate or simulation uses it. Against the tabulated enthalpies of 12 reductions of gaseous halides and oxides by H₂, the mean absolute error was 0.46 eV (20% of the mean size) in ωB97M-V, 0.55 (23%) in ωB97M(2) and 0.35 (15%) in CCSD(T). So ωB97M-V missed our pass mark (0.5 eV and 15%). On the 26 reactions by which the slabs' methods were checked, the mean absolute error was 0.72 eV (21% of the mean size) in ωB97M-V, 0.85 (25%) in ωB97M(2) and 0.32 (9.4%) in CCSD(T). On the 3 that burn ligands, the mean absolute error was 1.68 eV (2.7% of the mean size) in ωB97M-V, 1.68 (2.7%) in ωB97M(2) and 0.32 (2.1%) in CCSD(T) (on the 1 that gave a value). No scored case had Rh or Ir.", "enthalpy_at_25_°C_eV": {"CCSD(T)": 1.63, "ωB97M-V": 1.2, "ωB97M(2)": 2.05}}}, "doses": [{"dose": "MoOCl4", "sum": "MoOCl4(g) + 4 H* → Mo(s) + 4 HCl(g) + O*", "steps": [{"step": "MoOCl4(g) → MoOCl4*", "rev-vdW-DF2": [-6.87, 0.0, 3.7, 3.7, 3.6], "r²SCAN+rVV10": [-7.59, 0.0, 3.7, 3.7, 3.6], "optB88-vdW": [-6.79, 0.0, 3.7, 3.7, 3.6], "RPBE": [-4.65, 0.0, 3.7, 3.7, 3.6]}, {"step": "MoOCl4* → MoOCl3* + Cl*, with no saddle by assumption", "note": "Many starts of MoOCl4* fell apart as they relaxed on the learned potential PET-MAD, so the simulation lets it split and rejoin with no saddle, beside any path that has one. DFT didn't test that.", "reaction_energy_eV": {"rev-vdW-DF2": -1.63, "r²SCAN+rVV10": -1.78, "optB88-vdW": -1.64, "RPBE": -1.75}}, {"step": "MoOCl3* → MoOCl* + 2 Cl*, with no saddle by assumption", "note": "Many starts of MoOCl3* fell apart as they relaxed on the learned potential PET-MAD, so the simulation lets it split and rejoin with no saddle, beside any path that has one. DFT didn't test that.", "reaction_energy_eV": {"rev-vdW-DF2": -1.45, "r²SCAN+rVV10": -1.51, "optB88-vdW": -1.47, "RPBE": -1.83}}, {"step": "MoOCl* → MoO* + Cl*", "rev-vdW-DF2": [-0.42, 0.11, 11.3, 11.5, 11.7], "r²SCAN+rVV10": [-0.52, 0.06, 11.9, 12.0, 12.0], "optB88-vdW": [-0.42, 0.13, 11.1, 11.4, 11.5], "RPBE": [-0.53, 0.13, 11.1, 11.3, 11.5], "bonds_at_the_saddle": "Mo–Cl 2.94 Å", "log10_prefactor": 12.5}, {"step": "MoO* → Mo(s) + O*, as at a kink, with no saddle by assumption", "reaction_energy_eV": {"rev-vdW-DF2": -0.34, "r²SCAN+rVV10": -0.37, "optB88-vdW": -0.3, "RPBE": -0.28}}, {"step": "H* + O* → OH*", "times": "4", "rev-vdW-DF2": [0.78, 1.6, -3.4, -0.5, 1.6], "r²SCAN+rVV10": [0.85, 1.74, -5.0, -1.8, 0.5], "optB88-vdW": [0.78, 1.66, -4.1, -1.1, 1.1], "RPBE": [0.66, 1.68, -4.3, -1.2, 1.0], "bonds_at_the_saddle": "O–H 1.29 Å", "log10_prefactor": 13.6}, {"step": "Cl* + OH* → HCl* + O*", "times": "4", "note": "Its lowest proposed path had no saddle. Any further barrier is the height of a pose on that path over the lowest one.", "rev-vdW-DF2": [1.99, 1.99, -6.7, -3.0, -0.5], "r²SCAN+rVV10": [2.15, 2.15, -8.3, -4.4, -1.6], "optB88-vdW": [2.03, 2.03, -7.1, -3.4, -0.8], "RPBE": [2.13, 2.13, -8.1, -4.2, -1.4], "log10_prefactor": 14.5}, {"step": "HCl* → HCl(g)", "times": "4", "rev-vdW-DF2": [0.41, 0.41, 10.5, 11.2, 11.6], "r²SCAN+rVV10": [0.52, 0.52, 9.4, 10.2, 10.8], "optB88-vdW": [0.41, 0.41, 10.5, 11.2, 11.6], "RPBE": [-0.03, 0.0, 13.0, 13.1, 13.1], "log10_prefactor": 14.8}]}, {"dose": "O2", "sum": "O* → 1/2 O2(g)", "steps": [{"step": "2 O* → O2*, with no saddle by assumption", "times": "1/2", "note": "Many starts of O2* fell apart as they relaxed on the learned potential PET-MAD, so the simulation lets it split and rejoin with no saddle, beside any path that has one. DFT didn't test that.", "reaction_energy_eV": {"rev-vdW-DF2": 4.68, "r²SCAN+rVV10": 4.94, "optB88-vdW": 4.68, "RPBE": 4.44}}, {"step": "O2* → O2(g)", "times": "1/2", "rev-vdW-DF2": [3.82, 3.82, -23.7, -16.7, -11.8], "r²SCAN+rVV10": [3.92, 3.92, -24.7, -17.6, -12.6], "optB88-vdW": [3.86, 3.86, -24.1, -17.1, -12.1], "RPBE": [3.13, 3.13, -16.4, -10.7, -6.7], "log10_prefactor": 16.9}]}, {"dose": "H2", "sum": "2 H2(g) → 4 H*", "steps": [{"step": "H2(g) → H2*", "times": "2", "rev-vdW-DF2": [-0.44, 0.0, 5.8, 5.7, 5.7], "r²SCAN+rVV10": [-0.57, 0.0, 5.8, 5.7, 5.7], "optB88-vdW": [-0.41, 0.0, 5.8, 5.7, 5.7], "RPBE": [-0.27, 0.0, 5.8, 5.7, 5.7]}, {"step": "H2* → 2 H*", "times": "2", "rev-vdW-DF2": [-1.09, 0.04, 13.0, 13.1, 13.1], "r²SCAN+rVV10": [-1.22, 0.01, 13.0, 13.1, 13.1], "optB88-vdW": [-1.1, 0.05, 13.0, 13.1, 13.1], "RPBE": [-1.1, 0.03, 13.0, 13.1, 13.1], "bonds_at_the_saddle": "H–H 1.11 Å", "log10_prefactor": 13.4}]}]}, "competing_reactions": {"fastest_steps_of_each_reactant_and_ligand": {"MoOCl4*": [{"step": "MoOCl4* → MoOCl3* + Cl*", "note": "In DFT further bonds parted beyond its top.", "rev-vdW-DF2": [-1.63, 0.08, 12.0, 12.1, 12.2], "r²SCAN+rVV10": [-1.78, 0.06, 12.2, 12.3, 12.4], "optB88-vdW": [-1.64, 0.08, 12.0, 12.1, 12.2], "RPBE": [-1.75, 0.05, 12.2, 12.3, 12.4], "bonds_at_the_saddle": "Mo–Cl 2.98 Å", "log10_prefactor": 12.8}, {"step": "MoOCl4* → MoCl4* + O*", "note": "Its top isn't a converged saddle, but is held where a learned potential's was. In DFT further bonds parted beyond its top.", "rev-vdW-DF2": [-0.59, 0.28, 9.6, 10.1, 10.5], "r²SCAN+rVV10": [-0.71, 0.32, 9.2, 9.8, 10.2], "optB88-vdW": [-0.64, 0.26, 9.8, 10.2, 10.6], "RPBE": [-0.64, 0.18, 10.7, 11.0, 11.2], "log10_prefactor": 12.6}, {"step": "MoOCl4* → MoOCl4(g)", "rev-vdW-DF2": [6.87, 6.87, -54.7, -42.1, -33.3], "r²SCAN+rVV10": [7.59, 7.59, -62.4, -48.5, -38.7], "optB88-vdW": [6.79, 6.79, -53.9, -41.4, -32.7], "RPBE": [4.65, 4.65, -31.1, -22.6, -16.7], "log10_prefactor": 18.3}], "O2*": [{"step": "O2* → 2 O*", "note": "Its lowest proposed path had no saddle. Any further barrier is the height of a pose on that path over the lowest one.", "rev-vdW-DF2": [-4.68, 0.0, 13.0, 13.1, 13.1], "r²SCAN+rVV10": [-4.94, 0.0, 13.0, 13.1, 13.1], "optB88-vdW": [-4.68, 0.0, 13.0, 13.1, 13.1], "RPBE": [-4.44, 0.0, 13.0, 13.1, 13.1], "log10_prefactor": 13.1}, {"step": "O2* → O2(g)", "values": "as above"}], "H2*": [{"step": "H2* → 2 H*", "values": "as above"}, {"step": "H2* → H2(g)", "rev-vdW-DF2": [0.44, 0.44, 10.3, 11.0, 11.5], "r²SCAN+rVV10": [0.57, 0.57, 8.9, 9.9, 10.5], "optB88-vdW": [0.41, 0.41, 10.6, 11.3, 11.8], "RPBE": [0.27, 0.27, 12.1, 12.5, 12.8], "log10_prefactor": 14.9}, {"step": "H2* + O* → OH* + H*", "rev-vdW-DF2": [-0.31, 0.92, 3.4, 5.0, 6.2], "r²SCAN+rVV10": [-0.37, 0.96, 3.0, 4.7, 5.9], "optB88-vdW": [-0.32, 0.94, 3.2, 4.9, 6.1], "RPBE": [-0.44, 0.8, 4.7, 6.1, 7.1], "bonds_at_the_saddle": "H–H 1.08 Å, H–O 1.27 Å", "log10_prefactor": 13.1}]}, "the_precursor_alone": {"about": "One dose and purge of the precursor on the clean face at 400 °C, in rev-vdW-DF2's simulation.", "gases_given_off_less_taken_up_per_nm2": {"MoOCl4(g)": -270, "MoOCl3(g)": 250, "Cl2(g)": 130, "MoCl4(g)": 17, "MoO2Cl2(g)": 0.084}, "left_on_each_nm2": {"O*": 19}, "doubt": "For its gases to leave at 400 °C, the model's crowding has to weaken their binding: MoOCl3's by at least 3.7 eV, Cl2's by at least 4.3 eV and MoCl4's by at least 3.4 eV. On a real face they may stay, or react in another way.", "one_of_its_routes": "MoOCl4(g) → MoOCl3(g) + 1/2 Cl2(g)", "steps": [{"step": "MoOCl4(g) → MoOCl4*", "values": "as above"}, {"step": "MoOCl4* → MoOCl3* + Cl*, with no saddle by assumption", "values": "as above"}, {"step": "MoOCl3* → MoOCl3(g)", "rev-vdW-DF2": [6.45, 6.45, -48.6, -36.8, -28.6], "r²SCAN+rVV10": [6.96, 6.96, -54.1, -41.3, -32.4], "optB88-vdW": [6.35, 6.35, -47.6, -36.0, -27.8], "RPBE": [4.37, 4.37, -26.4, -18.5, -13.0], "log10_prefactor": 19.9}, {"step": "2 Cl* → Cl2(g)", "times": "1/2", "note": "No minimum was found for Cl2*, whose pieces stand for it.", "rev-vdW-DF2": [6.57, 6.57, -53.7, -41.7, -33.2], "r²SCAN+rVV10": [7.18, 7.18, -60.2, -47.0, -37.8], "optB88-vdW": [6.62, 6.62, -54.3, -42.1, -33.6], "RPBE": [5.96, 5.96, -47.2, -36.3, -28.6], "log10_prefactor": 16.1}]}, "by_thermodynamics": {"about": "Each reactant's most favourable overall reaction by itself or with the film, whatever its rate, among the calculated solids and this network's gases, by rev-vdW-DF2's free energy at 300 °C.", "MoOCl4": {"reaction": "3/2 Mo(s) + MoOCl4(g) → 2 MoCl2(s) + 1/2 MoO2(s)", "electronic energy, and free energy at 200, 300 and 400 °C with each gas at 1 bar, in eV": {"rev-vdW-DF2": [-2.94, -1.76, -1.53, -1.3], "r²SCAN+rVV10": [-3.42, -2.24, -2.01, -1.78], "optB88-vdW": [-3.24, -2.06, -1.83, -1.6], "RPBE": [-1.34, -0.16, 0.08, 0.31]}, "agreement": "The functionals disagree on the sign at 300 °C, where they differ by up to 2.09 eV, or 153% of its mean size."}, "O2": {"reaction": "Mo(s) + O2(g) → MoO2(s)", "electronic energy, and free energy at 200, 300 and 400 °C with each gas at 1 bar, in eV": {"rev-vdW-DF2": [-6.27, -5.32, -5.13, -4.94], "r²SCAN+rVV10": [-6.48, -5.53, -5.34, -5.15], "optB88-vdW": [-6.56, -5.61, -5.42, -5.23], "RPBE": [-5.19, -4.23, -4.04, -3.86]}, "agreement": "The functionals agree on the sign at 300 °C, where they differ by up to 1.38 eV, or 28% of its mean size."}, "H2": "none"}, "decomposition_in_the_gas": {"method": "Single points in Gaussian bases in our DFT code, on PBE0-D3(BJ) structures, for the single steps that a search with the learned potential OrbMol-v2 found likeliest. Saddles have transition-state theory's rates, and bonds that break without one a ceiling, from rejoining at every collision. The rates are for 10 Pa of the vapour in 100 Pa of N2, and are forward ones alone, so less is lost where the products rejoin. Surfaces, chains and routes of several steps aren't counted, and can be far faster. Against 5 measured rates of silanes' and aluminium alkyls' eliminations at high pressure, the rates were off by a mean factor of 18.1 in ωB97M-V, 19.8 in PBE0-D3(BJ) and 86.0 in r²SCAN-D4. As free-energy barriers, in ωB97M-V, 8 differences between them of over 0.2 eV (0.68 on average) were 29% off, and 100% had the right sign. So ωB97M-V missed our pass mark (tenfold, with differences under 50% off and 85% right in sign). No transition metal's rate was checked, nor the slowing at low pressure. These rates aren't in the simulation.", "MoOCl4": {"fastest_at_400_°C": "MoOCl4 → MoOCl3 + Cl", "log10 of a ceiling on the calculated channels' forward rate per second at 200, 300 and 400 °C": {"ωB97M-V": [-3.8, -0.9, 1.0], "PBE0-D3(BJ)": [-5.6, -2.3, -0.1], "r²SCAN-D4": [-8.2, -4.3, -1.8], "ωB97M(2)": [-5.7, -2.4, -0.2], "CCSD(T)": [-4.7, -1.6, 0.4]}}, "O2": {"fastest_at_400_°C": "O2 → 2 O", "log10 of a ceiling on the calculated channels' forward rate per second at 200, 300 and 400 °C": {"ωB97M-V": [-48.3, -38.7, -32.0], "PBE0-D3(BJ)": [-49.1, -39.4, -32.5], "r²SCAN-D4": [-51.4, -41.2, -34.1], "ωB97M(2)": [-47.9, -38.4, -31.7], "CCSD(T)": [-45.8, -36.6, -30.2]}}, "H2": {"fastest_at_400_°C": "H2 → 2 H", "log10 of a ceiling on the calculated channels' forward rate per second at 200, 300 and 400 °C": {"ωB97M-V": [-39.8, -31.6, -25.8], "PBE0-D3(BJ)": [-38.0, -30.1, -24.5], "r²SCAN-D4": [-39.4, -31.3, -25.6], "ωB97M(2)": [-39.8, -31.6, -25.8], "CCSD(T)": [-40.2, -31.9, -26.1]}}}}, "simulated_growth": {"about": "Simulated every 25 °C. Growth is the metal's atoms a nm² in the last cycle, and counts from 0.15. It's unlimited, as in chemical vapour deposition, if it's over 30 or if a dose of the precursor by itself still deposits over a quarter as much after 200 to 1,900 s of it, on the shared steps, which lack any traps or routes that this cycle's add. That deposit may then still be changing, by tenfold or more. What one reactant deposits otherwise is named at about that share, and etching is a net loss of the metal. Such rates assume an endless supply of gas. Self-limited growth needn't be saturated, since the cycle may clear the residues that stop a reactant by itself. A window is where growth is self-limited, the metal's share of the deposit is within 9 at.% of the film's, the precursor doesn't go on depositing with its residues, and no foreign solid is named. One is named only if it's favoured at the end of every dose (in unlimited growth, of the precursor's), among the elements and the incomplete set of compounds, nearly all binary, that were calculated. The face also has to hold over one atom a nm² of each of its foreign elements, even if only in whole ligands, so a solid may be favoured within a window too. Of several, the one that gains most for each of its atoms is named, though another may be more stable. All four functionals put every checked deposition from a halide, a carbonyl or RuO4 too far uphill, by about half of its enthalpy's mean size, so a lack of growth, or etching, may be false even where they agree.", "doubt": "In the model all sites are alike, and each fragment and top has the best place that was found, so on this face every site can act as the step's edge, and the terraces have no paths of their own. MoO3 leaves as fast as its vapour pressure in the model allows at 350 °C in RPBE. That rate is an upper bound, and the pressure can be several powers of ten off, so any etching, onset or end of growth there is unsure. Up to 400 °C the film is etched as MoOCl3 in only some functionals (350 °C in RPBE), so that may be their error. Near or below the simulated amounts of O*, DFT's layers rebuild the face or react, so their saturation is unsure, and a real face may go on reacting.", "rev-vdW-DF2": {"outcomes": {"50 to 575 °C": "no growth of Mo, with solid MoO2 favoured", "600 °C": "no growth of Mo", "625 to 650 °C": "etching"}, "°C": [100, 150, 200, 250, 300, 350, 400], "Mo in a cycle": [0, 0, 0, 0, 0, 0, 0], "Mo from the precursor alone": [0, 0, 0, 0, 0, 0, 0], "at_400_°C_where_the_cycles_give_no_growth": {"left_on_each_nm2": {"O*": 19}}}, "r²SCAN+rVV10": {"outcomes": {"50 to 625 °C": "no growth of Mo, with solid MoO2 favoured", "650 °C": "no growth of Mo"}, "°C": [100, 150, 200, 250, 300, 350, 400], "Mo in a cycle": [0, 0, 0, 0, 0, 0, 0], "Mo from the precursor alone": [0, 0, 0, 0, 0, 0, 0], "at_400_°C_where_the_cycles_give_no_growth": {"left_on_each_nm2": {"O*": 19}}}, "optB88-vdW": {"outcomes": {"50 to 625 °C": "no growth of Mo, with solid MoO2 favoured", "650 °C": "etching, with solid MoO2 favoured"}, "°C": [100, 150, 200, 250, 300, 350, 400], "Mo in a cycle": [0, 0, 0, 0, 0, 0, 0], "Mo from the precursor alone": [0, 0, 0, 0, 0, 0, 0], "at_400_°C_where_the_cycles_give_no_growth": {"left_on_each_nm2": {"O*": 21}}}, "RPBE": {"outcomes": {"50 to 325 °C": "no growth of Mo, with solid Mo4O11 favoured", "350 °C": "etching", "375 to 400 °C": "no growth of Mo, with solid Mo4O11 favoured", "425 to 650 °C": "etching"}, "°C": [100, 150, 200, 250, 300, 350, 400], "Mo in a cycle": [0, 0, 0, 0, 0, -33000, -0.012], "Mo from the precursor alone": [0, 0, 0, 0, 0, -33000, -32000], "at_400_°C_where_the_cycles_give_no_growth": {"left_on_each_nm2": {"O*": 16}}}, "rev-vdW-DF2, if every adsorbate crowds every other": {"50 to 650 °C": "no growth of Mo, with solid MoO2 favoured"}, "rev-vdW-DF2, if a metal atom can join or leave the film with one halogen, as at a kink": {"50 to 575 °C": "no growth of Mo, with solid MoO2 favoured", "600 °C": "no growth of Mo", "625 to 650 °C": "etching"}}, "one_simulated_cycle": {"about": "Cycle 3 of rev-vdW-DF2's simulation at 400 °C, on each nm². Only the largest amounts are given.", "doses": [{"dose": "MoOCl4", "gases_given_off_less_taken_up": {"MoOCl4(g)": -12, "MoOCl3(g)": 10, "Cl2(g)": 5.1, "MoCl4(g)": 2.2}, "left_after_its_purge": {"O*": 21}}, {"dose": "O2", "gases_given_off_less_taken_up": {"O2(g)": -0.53}, "left_after_its_purge": {"O*": 22}}, {"dose": "H2", "gases_given_off_less_taken_up": {"H2(g)": -3.3, "H2O(g)": 3.3}, "left_after_its_purge": {"O*": 19}}]}, "simulated_window_up_to_400_°C": {"rev-vdW-DF2": "none", "r²SCAN+rVV10": "none", "optB88-vdW": "none", "RPBE": "none", "agreement": "No functional has one.", "rev-vdW-DF2, if every adsorbate crowds every other": "none", "rev-vdW-DF2, if the steps whose tops weren't found have no barrier": "none", "rev-vdW-DF2, if a metal atom can join or leave the film with one halogen, as at a kink": "none"}}